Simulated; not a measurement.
{"formula": "MgSnAs2", "space_group": "I-42d", "property": "point defect", "of": {"defect": "As vacancy"}, "method": {"name": "HSE06 supercell at one k-point, with the atoms held where r²SCAN+rVV10 left them after a search in PBEsol, and corrected for its size", "program": "VASP 6.6.1, with our DFT code for the band gap and the permittivities, and pydefect 0.10.1 for the correction", "known_error": "Seven anion vacancies' levels were 0.5 eV from measured ones on average."}, "notes": ["Charges from +3 to −3 were calculated, in a supercell of 48 atoms whose images lie 11.3 Å apart. There, at one mean-value k-point, away from Γ, VASP relaxed 19 defect structures with PBEsol, and then, with r²SCAN+rVV10, the best at each charge that the defect held. A relaxation stops, often at its first step in the second functional, once it is predicted to gain under 4 meV more in the first or 8 meV in the second, and that gain is counted. One that runs out of steps may have up to 50 meV left. The size correction (after Kumagai and Oba) uses a static permittivity of 11.7 to 12.5 by axis."], "caution": "The crystal's structure or ground state is in some doubt; see the notes after the results.", "values": {"host_band_gap_eV": 1.3, "stable_charges": [1, 0, -1], "transition_levels": [{"charges": "+1/0", "above_valence_band_eV": 0.61, "below_conduction_band_eV": 0.69}, {"charges": "0/-1", "above_valence_band_eV": 0.86, "below_conduction_band_eV": 0.44}]}, "structure": {"cell": {"a": 6.072, "c": 11.871}, "sites": [["Mg", "4a", 0, 0, 0], ["Sn", "4b", 0, 0, 0.5], ["As", "8d", 0.2499, 0.25, 0.125]], "relaxed_in": "r²SCAN+rVV10", "starting_structure": "a calculated one from the Materials Project"}, "ground_state": {"method": "r²SCAN+rVV10", "program": "our DFT code", "energy_above_hull_meV_per_atom": 0, "magnetic_order": "none"}, "notes_on_the_results": {"notes": ["VASP then ran HSE06 on four of the defect's structures and on the perfect cell, with the atoms held. Those are the states that were stable in r²SCAN or might become so, and the hybrid hasn't tested any other charge. The valence-band top is the perfect cell's highest level, moved by r²SCAN's step from its k-point to the true top, and the gap of 1.3 eV is HSE06's by our DFT code. These values leave out spin–orbit coupling, which narrows the ground state's gap by 0.07 eV.", "As the Fermi level rises through the gap, the defect's charge goes from +1 to 0, then −1. (+1/0) lies 0.61 eV above the valence-band top and 0.69 eV below the conduction-band bottom. (0/−1) lies 0.86 eV above the valence-band top and 0.44 eV below the conduction-band bottom.", "Counting from the valence-band top, the study from r²SCAN+rVV10's energies, in the same gap, has (+1/0) at 0.50 eV; (0/−1) at 0.77 eV.", "At a charge of +1, its 2 nearest Mg (at first 2.61 Å away) move about 0.3 Å outwards, and its 2 nearest Sn (at first 2.61 Å away) move about 0.3 Å inwards. At a charge of 0, with one unpaired electron and 67% of the atoms' spin on two Sn and two As, its 2 nearest Mg (at first 2.61 Å away) move about 0.15 Å outwards, and its 2 nearest Sn (at first 2.61 Å away) move about 0.35 Å inwards. At a charge of −1, its 2 nearest Mg (at first 2.61 Å away) move by up to 0.3 Å inwards, and its 2 nearest Sn (at first 2.61 Å away) move about 0.35 Å inwards.", "The remaining notes are on the crystal's structure and ground state.", "At its size, the gap in r²SCAN+rVV10 is typically 20 to 40% too narrow, by our tests, and can be under half the real one."]}, "run_times": {"this_property": ["Our DFT code, r²SCAN single point, 2 runs (8 atoms): 5 s (75 k-points) and 12 s (200 k-points) on 4 vCPUs.", "Our DFT code, r²SCAN single point with band energies, 3 runs (8 atoms): from 8 s (5×5×5 k-mesh, bands at 4 k-points) to 23 s (75 k-points, bands at 49 k-points) on 4 vCPUs, summing to 48 s.", "Our DFT code, HSE06 single point with band energies (8 atoms, 75 k-points, bands at 2 k-points): 52 s on 16 vCPUs (AMD EPYC).", "Our DFT code, r²SCAN DFPT Γ-point phonons, permittivity and Born charges with their ground state (8 atoms, 5×5×5 k-mesh, 9×9×9 k-mesh for the density and further k-points of its own for the field's response): 73 s on 16 vCPUs (AMD EPYC).", "pydefect, finite-size charge corrections, 29 runs: 2 to 3 s each on 4 vCPUs (AMD EPYC), summing to 67 s.", "Its runs, timed or not, include those on the perfect crystal, and the semilocal search for the defect's structures."]}}